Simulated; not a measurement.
{"formula": "Li2Cd3(SeO3)4", "space_group": "P-1", "property": "band gap", "method": {"name": "HSE06, without phonons or spin–orbit coupling, but for the values that name the coupling", "program": "dft", "known_error": "In our tests on crystals other than halides to which it gave 4 to 6 eV, HSE06 missed 14 measured band gaps by 0.4 eV on average, nearly always too narrow, and 28 edges of absorption by as much, either way."}, "notes": ["HSE06's band edges were sought on its k-mesh, at points where the ground state's bands lie at or near their edges, and where its own levels pointed to a narrower gap. So a place that symmetry doesn't fix is usually taken from those bands, and is only rough.", "Coordinates of k are in the reciprocal axes of the conventional cell."], "values": {"band_gap_eV": 5.04, "gap_type": "indirect", "valence_top_at": "zone-boundary point k = (0, 0.5, 0)", "conduction_bottom_at": "near k = (0.38, −0.2, 0.45)", "least_direct_gap_eV": 5.23, "least_direct_gap_at": "zone-boundary point k = (0, 0.5, 0)", "band_gap_with_spin_orbit_eV": 5.03}, "measured": ["Measured: band gap 4.88 eV (powder, UV-vis diffuse reflectance)."], "structure": {"cell": {"a": 7.682, "b": 8.596, "c": 10.838, "alpha": 103.74, "beta": 92.41, "gamma": 115.38}, "sites": [["Li", "2i", 0.1038, 0.4568, 0.0826], ["Li", "2i", 0.2051, 0.4534, 0.5657], ["Cd", "1a", 0, 0, 0], ["Cd", "1b", 0, 0, 0.5], ["Cd", "2i", 0.3169, 0.3854, 0.8377], ["Cd", "2i", 0.3474, 0.2836, 0.291], ["Se", "2i", 0.0688, 0.7322, 0.7067], ["Se", "2i", 0.1399, 0.8158, 0.2272], ["Se", "2i", 0.479, 0.7512, 0.4289], ["Se", "2i", 0.4867, 0.7876, 0.0181], ["O", "2i", 0.0015, 0.3639, 0.8996], ["O", "2i", 0.023, 0.5183, 0.6583], ["O", "2i", 0.0476, 0.182, 0.6946], ["O", "2i", 0.0677, 0.27, 0.1679], ["O", "2i", 0.0926, 0.2555, 0.4041], ["O", "2i", 0.1968, 0.9893, 0.1601], ["O", "2i", 0.2767, 0.1611, 0.9313], ["O", "2i", 0.3129, 0.0584, 0.5116], ["O", "2i", 0.3833, 0.6048, 0.0748], ["O", "2i", 0.4183, 0.6835, 0.5626], ["O", "2i", 0.4435, 0.6813, 0.8578], ["O", "2i", 0.4391, 0.4017, 0.6481]], "relaxed_in": "r²SCAN", "starting_structure": "a measured one from the Crystallography Open Database"}, "ground_state": {"method": "r²SCAN", "program": "dft", "energy_above_hull_meV_per_atom": 1, "band_gap_eV": 4.09, "magnetic_order": "none"}, "notes_on_the_results": {"notes": ["The gap with spin–orbit coupling is HSE06's, less the 0.01 eV that the coupling takes from the gap in r²SCAN on this structure."]}, "run_times": {"this_property": ["HSE06 single point with band energies (42 atoms, 12 k-points, bands at 8 k-points): 47 s on 32 vCPUs (AMD EPYC).", "r²SCAN+SOC single point with band energies (42 atoms, 18 k-points, with a search for the band edges over many further k-points): 69 s on 16 vCPUs (AMD EPYC).", "Together these used 43 vCPU-minutes.", "Of these, the runs added for a study of the band edges with spin–orbit coupling (methods run: r²SCAN+SOC) used 18 vCPU-minutes.", "A calculation may also rest on runs that weren't added for it."]}}